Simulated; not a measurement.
{"formula": "BaMg3Rh2", "space_group": "P6/mmm", "property": "orbital make-up of the electronic states", "method": {"name": "r²SCAN, with Löwdin's projections of the states", "program": "our DFT code", "known_error": "In our tests on 61 crystals, our DFT code and VASP agreed within 0.05 eV on a centre and 1 point on a share nine times in ten, but another choice of orbitals often changes a share by 10 to 60% of itself, and typically moves a centre by 0.1 eV, or by 0.3 for an early metal's d and 0.7 for a metal's p."}, "notes": ["Our DFT code projects the states on free atoms' orbitals, made orthogonal by Löwdin's method, and our own script averages over energy, so counts and shares are approximate.", "A shell's centre is the mean energy of the middle 80% of its filled states, over all its element's atoms, and its marks are the means around their 10% and 90% points. Its count includes its share of the bonds, so a formally empty shell has one too.", "Energies are from the Fermi level, and states are counted down to −12 eV, or −17 for Ba 5p. A shell may have gaps between its marks, so its centre is a mean and needn't be a level. Weight in a distant band can pull a mark far out, and the centre too.", "Densities of states are of both spins, and are converged to about 5%, except beside narrow peaks and in dips. Those at the Fermi level are averaged over about 0.1 eV, so beside a steep edge they take in its tail.", "The rest of the states lies in shells that aren't named, such as most elements' outer s, or in no orbital, as between the atoms. Most metals' empty p shells aren't projected on, so their neighbours' counts and shares take in part of that weight.", "The empty d shell of Ba is projected on for the shares, and not for the counts.", "The d shell of Ba is wide enough to take in part of the neighbours' states, so its weight at the Fermi level can be too high.", "These states are calculated without spin–orbit coupling, which would split Ba 5p."], "structure": {"cell": {"a": 6.272, "c": 3.885}, "sites": [["Ba", "1a", 0, 0, 0], ["Mg", "3g", 0.5, 0, 0.5], ["Rh", "2c", "1/3", "2/3", 0]], "relaxed_in": "r²SCAN", "starting_structure": "a calculated one from the Alexandria database"}, "values": {"filled_shells": {"Ba 5p": {"electrons_per_atom": 6.0, "centre_eV": -13.88, "lower_mark_eV": -14.5, "upper_mark_eV": -13.7}, "Rh 4d": {"electrons_per_atom": 9.1, "centre_eV": -1.71, "lower_mark_eV": -2.7, "upper_mark_eV": -0.7}}, "states_at_the_fermi_level_per_eV_per_atom": 0.4, "mean_states_per_eV_per_atom_in_ranges_from_the_fermi_level": {"−1.5 to 0 eV": 0.96, "−0.3 to 0 eV": 0.42, "0 to 0.3 eV": 0.37, "0 to 1.5 eV": 0.56}, "shares_at_the_fermi_level_percent": {"Rh 4d": 31, "Ba 5d": 30, "the rest": 39}, "states_at_the_fermi_level_per_eV_per_atom_of_its_element": {"Ba 5d": 0.71, "Rh 4d": 0.37}}, "ground_state": {"method": "r²SCAN", "program": "our DFT code", "energy_above_hull_meV_per_atom": 115, "magnetic_order": "none"}, "notes_on_the_results": {"notes": ["Within 1.5 eV of the Fermi level the density of states, per eV and atom and averaged over about 0.1 eV, is highest (1.67) at −1.30 eV. It stays above half of that from −2.53 to −0.98 eV, which reaches beyond those 1.5 eV. Within 1.5 eV of the Fermi level it is lowest (0.35) at +0.25 eV."]}, "run_times": {"this_property": ["Our DFT code, r²SCAN single point with density of states, 2 runs (6 atoms, 441 k-points, 2,448-point k-mesh for the density of states): 28 to 29 s each on 4 vCPUs (Intel Xeon).", "Of these, the runs added for the analysis of the shells (methods run: r²SCAN) used 1.9 vCPU-minutes.", "Of these, the runs added for the analysis of the Fermi level (methods run: r²SCAN) used 1.9 vCPU-minutes.", "A calculation may also rest on runs that weren't added for it."]}}